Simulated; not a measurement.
{"formula": "ScPd9Ag2", "space_group": "P4/mmm", "property": "orbital make-up of the electronic states", "method": {"name": "r²SCAN, with Löwdin's projections of the states", "program": "our DFT code", "known_error": "In our tests on 61 crystals, our DFT code and VASP agreed within 0.05 eV on a centre and 1 point on a share nine times in ten, but another choice of orbitals often changes a share by 10 to 60% of itself, and typically moves a centre by 0.1 eV, or by 0.3 for an early metal's d and 0.7 for a metal's p."}, "notes": ["Our DFT code projects the states on free atoms' orbitals, made orthogonal by Löwdin's method, and our own script averages over energy, so counts and shares are approximate.", "A shell's centre is the mean energy of the middle 80% of its filled states, over all its element's atoms, and its marks are the means around their 10% and 90% points. Its count includes its share of the bonds, so a formally empty shell has one too.", "Energies are from the Fermi level, and states are counted down to −12 eV, or −17 for Sc 3d. A shell may have gaps between its marks, so its centre is a mean and needn't be a level. Weight in a distant band can pull a mark far out, and the centre too.", "Densities of states are of both spins, and are converged to about 5%, except beside narrow peaks and in dips. Those at the Fermi level are averaged over about 0.1 eV, so beside a steep edge they take in its tail.", "The rest of the states lies in shells that aren't named, such as most elements' outer s, or in no orbital, as between the atoms. Most metals' empty p shells aren't projected on, so their neighbours' counts and shares take in part of that weight.", "The d shell of Sc is wide enough to take in part of the neighbours' states, so its weight in the filled states and at the Fermi level can be too high."], "structure": {"cell": {"a": 3.962, "c": 11.872}, "sites": [["Sc", "1a", 0, 0, 0], ["Pd", "1c", 0.5, 0.5, 0], ["Pd", "2e", 0, 0.5, 0.5], ["Pd", "2h", 0.5, 0.5, 0.3323], ["Pd", "4i", 0, 0.5, 0.1655], ["Ag", "2g", 0, 0, 0.3345]], "relaxed_in": "r²SCAN", "starting_structure": "a calculated one from the Alexandria database"}, "values": {"filled_shells": {"Sc 3d": {"electrons_per_atom": 1.7, "centre_eV": -2.66, "lower_mark_eV": -4.5, "upper_mark_eV": -0.8}, "Pd 4d": {"electrons_per_atom": 9.4, "centre_eV": -2.43, "lower_mark_eV": -4.5, "upper_mark_eV": -0.7}, "Ag 4d": {"electrons_per_atom": 9.8, "centre_eV": -4.31, "lower_mark_eV": -5.2, "upper_mark_eV": -1.9}}, "states_at_the_fermi_level_per_eV_per_atom": 0.85, "mean_states_per_eV_per_atom_in_ranges_from_the_fermi_level": {"−1.5 to 0 eV": 1.57, "−0.3 to 0 eV": 1.06, "0 to 0.3 eV": 0.58, "0 to 1.5 eV": 0.34}, "shares_at_the_fermi_level_percent": {"Pd 4d": 87, "Sc 3d": 2, "Ag 4d": 1, "the rest": 10}, "states_at_the_fermi_level_per_eV_per_atom_of_its_element": {"Sc 3d": 0.18, "Pd 4d": 0.99, "Ag 4d": 0.063}}, "ground_state": {"method": "r²SCAN", "program": "our DFT code", "energy_above_hull_meV_per_atom": 21, "magnetic_order": "none"}, "notes_on_the_results": {"notes": ["Within 1.5 eV of the Fermi level the density of states, per eV and atom and averaged over about 0.1 eV, is highest (2.21) at −1.30 eV. Within 1.5 eV of the Fermi level it is lowest (0.19) at the upper end of that range."]}, "run_times": {"this_property": ["Our DFT code, r²SCAN single point with density of states (12 atoms, 243 k-points, 1,734-point k-mesh for the density of states): 34 s on 16 vCPUs (Intel Xeon)."]}}